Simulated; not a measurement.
{"formula": "LaNp2O6", "space_group": "P-1", "property": "relaxed structure and formation energy", "method": {"name": "r²SCAN+U (U = 1 eV on Np)", "program": "dft", "known_error": "On 18 oxides and halides of Np and Pu in our tests, each left out of the fit of its elements' energies, it missed measured formation enthalpies by 0.04 eV per atom on average, but, partly against estimated enthalpies, it put some halides 0.05 to 0.27 too low."}, "notes": ["A learned potential took the relaxation's first steps, and DFT finished it. No distortion of lower symmetry was looked for, except any that an order of spins or orbitals brings, so the crystal may be unstable against one.", "The values with spin–orbit coupling rest on a further run, with no atom moved and the spins started along c. All the others leave it out.", "The hull is built from a list of measured and predicted phases of these elements, in the same method. Most of those were relaxed by a learned potential and then loosely by DFT, which in a few left the potential's cell as it was.", "The energies of the metals with a U, and of O₂, F₂ and Cl₂, each have a shift that is fitted to measured formation enthalpies.", "A label such as La1 counts that element's sites, in the structure's order.", "The formation energy is relative to double hcp La, Np's fitted energy and O₂'s fitted energy.", "Our list of phases has no other structure of this formula, so none was compared.", "The moments on neptunium are the spins alone, without the orbital moment, which opposes the spin and is usually as large or larger. The real moments on neptunium, and their order, may be quite different, or they may vanish.", "Neptunium has no stable isotope, so this crystal is radioactive.", "The formation energy isn't corrected for spin–orbit coupling.", "In our tests on NpO₂ and PuO₂, the gap in r²SCAN+U was 0.9 to 1.4 eV too narrow (against the measured gaps in McCleskey et al., J. Appl. Phys. 113, 013515, 2013).", "With spin–orbit coupling a gap in r²SCAN+U is usually too narrow, so it needn't be nearer the real one than the gap without.", "r²SCAN+U can choose the wrong magnetic order, or give one to a crystal that really has none.", "With a U, an order of the f orbitals can distort a crystal far more than it really does."], "caution": "Some of these results are doubtful; see the notes after them.", "values": {"formation_energy_eV_per_atom": -3.599, "energy_above_hull_meV_per_atom": 11, "band_gap_eV": 0.87, "gap_is_direct": false, "least_direct_gap_eV": 0.92, "density_g_per_cm3": 9.46, "volume_Å3_per_atom": 13.83, "magnetic_order": "ferromagnetic", "kind_of_order_is_decided_in_this_method": false, "net_moment_μB_per_formula_unit": 5.0, "band_gap_with_spin_orbit_eV": 0.72, "dimensions_of_bonding": 3, "is_polar": false, "nearest_neighbours_Å": {"Np–O": 2.09, "La–O": 2.42}, "neighbours": {"La1 and La2": "8 O at 2.42 to 2.59 Å [LaO₈ cube]", "Np1": "8 O at 2.09 to 2.49 Å [NpO₈ cube]", "Np2": "8 O at 2.21 to 2.47 Å [NpO₈ cube]", "O1 and O6": "1 Np at 2.09 to 2.21 Å and 3 La at 2.42 to 2.53 Å", "O2 and O4": "3 Np at 2.21 to 2.49 Å and 1 La at 2.53 to 2.59 Å", "O3": "4 Np (1 at 2.12, 1 at 2.42 and 2 at 2.47 Å)", "O5": "4 Np at 2.28 to 2.44 Å"}, "shortest_distances_of_other_pairs_Å": {"Np–Np": 3.73, "La–Np": 3.83, "La–La": 3.9}, "lowest_mixture_of_other_formulas": [{"formula": "LaNpO4", "space_group": "R-3m", "share_of_atoms": 0.667, "formation_energy_eV_per_atom": -3.585, "structure_is_by_analogy": true}, {"formula": "NpO2", "space_group": "Fm-3m", "share_of_atoms": 0.333, "formation_energy_eV_per_atom": -3.662, "structure_is_from": "the Materials Project"}], "energy_above_that_mixture_meV_per_atom": 11}, "structure": {"cell": {"a": 3.938, "b": 6.823, "c": 9.266, "alpha": 90.26, "beta": 90.64, "gamma": 91.22}, "sites": [["La", "1a", 0, 0, 0], ["La", "1e", 0.5, 0.5, 0], ["Np", "2i", 0.0064, 0.3297, 0.6612], ["Np", "2i", 0.4928, 0.8363, 0.6635], ["O", "2i", 0.0148, 0.6637, 0.1138], ["O", "2i", 0.0153, 0.9999, 0.7272], ["O", "2i", 0.0248, 0.3329, 0.4322], ["O", "2i", 0.4719, 0.4983, 0.7202], ["O", "2i", 0.4776, 0.8333, 0.4132], ["O", "2i", 0.4963, 0.1723, 0.0985]], "relaxed_in": "r²SCAN+U (U = 1 eV on Np)", "before_relaxation": {"source": "a calculated one from the Alexandria database", "space_group": "P-3m1", "cell": {"a": 3.889, "c": 9.381}, "sites": [["La", "1a", 0, 0, 0], ["Np", "2d", "1/3", "2/3", 0.3384], ["O", "2c", 0, 0, 0.276], ["O", "2d", "1/3", "2/3", 0.1071], ["O", "2d", "1/3", "2/3", 0.5778]]}}, "notes_on_the_results": {"notes": ["The crystal's relaxation began in space group P-3m1 with 9 atoms in the primitive cell, and didn't keep that symmetry.", "Through its 8 O, each La shares edges with 6 La and 6 Np. Through its 8 O, each Np shares edges with 3 La and 9 Np.", "The magnetic order is undecided, since an order that lay near or below parallel spins in rougher runs has no final run on this structure.", "Occupations of the f shells' natural orbitals, out of 1 for each spin, with U = 1 eV on Np: Np1, majority 0.99 × 2, 0.36, 0.26, 0.14, 0.11, 0.09 and minority 0.22, 0.14, 0.10, 0.09, 0.07, 0.05, 0.03; Np2, majority 0.99, 0.98, 0.97, 0.16, 0.10, 0.08, 0.05 and minority 0.13, 0.07, 0.06, 0.05, 0.03 × 3. These 5f orbitals are found without spin–orbit coupling, which would mix them, so the real states are combinations of them.", "The electrons with a U may settle in several states, and this is the lowest that a search found in this cell. The orbitals with a U have less symmetry than the starting structure, and the atoms were free to follow.", "The band gap is indirect, from a point near k = (0.14, 0.11, −0.42) to a point near k = (0.18, 0.48, 0.39). Both edges of the gap belong to the majority spin. The least direct gap within one spin lies at a point near k = (0.18, 0.16, −0.48). Here k is in the reciprocal axes of the conventional cell."]}, "run_times": {"relaxation_and_ground_state": ["The learned potential PET-OMat, first guess at the structure, which DFT may not use (9 atoms): 6 s on 4 vCPUs (AMD EPYC).", "r²SCAN+U single point, 17 runs: from 22 s (9 atoms, 96 k-points, light settings) to 7.2 min (9 atoms, 72 k-points, spin-polarised) on 4 vCPUs (Intel Xeon), summing to 29 min.", "r²SCAN+U single point, 14 runs (spin-polarised): from 34 s to 9.5 min (both of those: 36 atoms, 32 k-points, light settings) on 16 vCPUs, summing to 38 min.", "r²SCAN+U single point (36 atoms, 128 k-points, spin-polarised): 33 min on 32 vCPUs (Intel Xeon).", "r²SCAN+U search for the lowest filling of the orbitals, 3 runs (spin-polarised, light settings): from 55 s (9 atoms, 36 k-points) to 12 min (36 atoms, 6 k-points) on 4 vCPUs (Intel Xeon), summing to 15 min.", "r²SCAN+U relaxation, 6 runs (spin-polarised): from 59 s (9 atoms, 180 k-points, 5 steps) to 8.4 min (9 atoms, 180 k-points, 15 steps) on 16 vCPUs (Intel Xeon), summing to 18 min.", "r²SCAN+U relaxation, 2 runs (36 atoms, spin-polarised): 39 min (80 k-points, 5 steps) and 3.1 h (128 k-points, 17 steps) on 32 vCPUs (Intel Xeon).", "r²SCAN+U single point, with its SCF unconverged (36 atoms, 128 k-points, spin-polarised): 17 min on 16 vCPUs (Intel Xeon).", "r²SCAN+U relaxation, with its SCF unconverged, 2 runs (36 atoms, spin-polarised): 11 min (80 k-points) and 14 min (128 k-points) on 16 vCPUs (Intel Xeon).", "r²SCAN+U single point with band energies, 3 runs (18 atoms, spin-polarised): from 91 s (48 k-points, bands at 19 k-points) to 3.0 min (160 k-points, bands at 260 k-points) on 16 vCPUs (Intel Xeon), summing to 6.5 min.", "r²SCAN+U+SOC single point with band energies, 2 runs (18 atoms, 48 k-points): 6.6 min (bands at 19 k-points) and 34 min (with a search for the band edges over many further k-points) on 16 vCPUs (Intel Xeon).", "Together these used 179 vCPU-hours."]}}